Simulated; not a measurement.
{"material": "amorphous SiO₂/largely crystalline HfO₂ with an oxide layer of 75% In and 25% Mg", "family": "dipole layers between amorphous silica and largely crystalline hafnia", "design": {"dopant": "Mg", "codopant": "In", "share": 75}, "added_cations_1e14_per_cm2": {"In": 5.44, "Mg": 1.81}, "method": "Learned potentials made this structure. NEP89 quenched the two films, and PET-MAD relaxed them, and then, with every mass set to 25 u, melted the middle of the stack at 5000 K, held it at 3200 K for 4.5 ps, cooled it to 1400 K in 9 ps and then to 100 K, and relaxed it. r²SCAN at 500 eV (PAW, Γ point, dipole correction) then relaxed it for up to 12 steps, towards 0.12 eV/Å. Atoms tagged 0 stayed where the potentials put them, and those tagged 2 moved as one body. The undoped stacks' and crystalline oxides' values were calculated beforehand in the DFT code, with the same PAW files. A threshold shift is the vacuum step of a blank, which is the same stack with a layer of HfO₂, less this stack's.", "check_against_measurements": "This method missed its check: for six elements, differences between mean shifts were 0.32 V off, where 0.25 was allowed and predicting no change gives 0.44. That supports a large change's direction, and not its size. The other quantities are unchecked. No measured shift was compared for In.", "limits": "There is no silicon channel, gate metal or fixed charge, and the layer was put at the interface by hand. The potentials have no explicit long-range electrostatics. PET-MAD's energies favour large dipoles more than r²SCAN's do, so it probably exaggerates differences between layers. The slab's free faces can set its gap. The melt's height is fixed by an assumed volume for each oxide, which the added thickness mostly repeats.", "note": "This is one small glass. Its step scatters from glass to glass by 0.6 to 1.2 V, depending on the layer, so only the mean of many is a prediction. A state's shares are as the DFT code divides it among the atoms, and another division would give other shares.", "zero_of_the_shifts": "The blank only adds HfO₂ to HfO₂, which should shift nothing, yet its vacuum step lies 0.26 ± 0.05 V from that of the stack with no layer, for an unknown cause. So the zero of these shifts is unsure by about that much, and those from the blank were mostly more negative than the measured ones.", "threshold_shift_of_all_cells_V": {"mean": -0.276, "standard_error": 0.065, "cells": 128, "mean_from_the_stack_with_no_layer": -0.012}, "r2SCAN": {"vacuum_step_hafnia_less_silica_eV": 0.048, "slab_gap_eV": 3.062, "highest_filled_state_shares": {"O": 0.94, "Si": 0.0, "Hf": 0.05, "In": 0.0, "Mg": 0.0}, "lowest_empty_state_shares": {"O": 0.58, "Si": 0.03, "Hf": 0.05, "In": 0.33, "Mg": 0.02}, "threshold_shift_V": -0.502, "largest_force_left_eV_per_angstrom": 0.26, "dopants": {"In": {"effective_coordination_number": 4.17, "oxygen_bond_angstrom": 2.093, "share_of_its_oxygens_on_Si": 0.35, "share_of_its_oxygens_on_Hf": 0.65}, "Mg": {"effective_coordination_number": 3.87, "oxygen_bond_angstrom": 1.976, "share_of_its_oxygens_on_Si": 0.75, "share_of_its_oxygens_on_Hf": 0.12}}, "Si_O_Si_bridges": 38, "oxygens_on_one_Si": 20, "O_O_bonds": 0}, "structure_from_the_learned_potentials": {"cell_angstrom": [10.5, 10.5, 29.0], "elements": "O O Si Si Si O O O Si O O Si O O Si O Si O Si Si O O O O O Si O Si O O O O Si O Si Si O O Si O O O O Si O O O O O O Si O O Si O O O O O O Si O Si O Si Si O O O Si Si O O O O O O O Hf O O Hf O Hf O Hf Hf O Hf O Hf Hf O O Hf O O O Hf O O O O O O Hf O O Hf O O Hf O O Hf O Hf O Hf O Hf Hf Hf O Hf O Hf O O O Hf O O O O O O O O O Hf O O Hf O O In O Mg O In O In O In O O O O In O Mg In", "tags": "1110001110011001101110100001111000000010001001111010111100111110101110002211112111212211122112112221222112211121111121111221221112121211221111121111111111111111111", "positions_angstrom": [[4.178, 9.982, 10.722], [10.396, 1.28, 9.357], [0.142, 5.585, 10.834], [5.177, 0.056, 6.976], [10.236, 8.836, 7.362], [8.065, 0.122, 8.676], [2.677, 0.509, 12.793], [8.916, 0.112, 11.139], [5.929, 3.144, 12.0], [1.141, 4.42, 7.756], [4.697, 5.555, 5.796], [1.509, 3.102, 11.862], [5.977, 8.209, 16.416], [2.021, 5.082, 5.391], [1.091, 3.98, 6.19], [5.762, 2.111, 15.481], [2.882, 9.958, 11.631], [6.965, 6.523, 6.939], [9.372, 0.057, 9.598], [4.91, 4.783, 9.633], [1.023, 6.294, 9.537], [5.476, 10.496, 8.539], [8.019, 6.826, 9.324], [4.266, 1.364, 6.577], [8.49, 2.088, 6.947], [3.159, 6.142, 5.922], [2.283, 10.496, 5.606], [5.62, 9.973, 10.043], [2.046, 2.321, 10.522], [1.688, 10.22, 10.454], [6.038, 4.505, 12.83], [9.384, 10.019, 6.566], [2.674, 8.983, 6.12], [4.204, 9.258, 6.697], [2.622, 1.268, 6.59], [8.585, 3.684, 6.603], [8.774, 4.814, 7.783], [2.877, 6.382, 7.509], [1.492, 1.133, 9.599], [6.706, 0.15, 6.37], [2.934, 7.616, 5.238], [1.292, 8.655, 6.951], [7.518, 0.096, 13.401], [8.154, 0.487, 7.097], [1.854, 2.555, 6.011], [7.486, 6.855, 11.93], [3.278, 4.83, 9.479], [1.208, 3.96, 15.192], [2.588, 3.132, 13.079], [9.471, 7.399, 7.17], [3.657, 1.591, 18.777], [7.084, 4.106, 6.012], [6.346, 8.558, 10.182], [4.848, 7.001, 16.428], [6.426, 0.545, 10.896], [1.297, 4.656, 11.51], [10.009, 3.853, 5.757], [5.543, 4.683, 8.159], [2.586, 8.404, 12.012], [10.414, 6.988, 11.616], [6.864, 7.05, 10.458], [4.855, 1.593, 19.933], [7.606, 0.746, 11.94], [2.164, 1.002, 8.149], [2.556, 4.264, 14.326], [2.068, 5.464, 8.572], [7.529, 2.429, 12.032], [5.407, 3.5, 10.495], [8.543, 4.832, 13.889], [8.352, 6.4, 7.802], [6.032, 5.204, 6.686], [10.206, 9.215, 8.943], [9.441, 3.367, 22.118], [1.935, 10.228, 21.499], [3.491, 0.117, 18.17], [3.798, 3.617, 15.154], [9.266, 5.866, 17.14], [3.302, 8.087, 19.938], [3.377, 8.628, 21.948], [9.368, 4.683, 10.721], [7.795, 4.429, 20.181], [6.824, 6.098, 13.714], [10.019, 8.712, 23.762], [5.916, 3.716, 20.681], [1.966, 1.633, 23.424], [3.146, 1.592, 21.761], [5.289, 3.7, 16.623], [5.018, 5.688, 20.905], [7.273, 9.018, 17.893], [4.195, 3.41, 21.914], [8.752, 1.449, 21.913], [9.993, 10.257, 19.45], [0.75, 8.709, 19.588], [6.876, 4.784, 22.658], [6.032, 0.003, 20.82], [1.189, 9.125, 16.354], [9.832, 7.062, 21.877], [7.278, 7.775, 23.689], [6.003, 6.648, 22.737], [5.697, 9.282, 19.144], [9.946, 10.203, 21.622], [1.57, 3.584, 21.624], [2.046, 8.68, 23.578], [9.894, 1.777, 20.15], [2.115, 1.203, 15.165], [0.692, 6.954, 23.337], [1.789, 6.843, 21.639], [9.26, 8.834, 17.838], [7.766, 5.074, 18.297], [2.411, 2.023, 19.787], [1.958, 5.059, 23.647], [2.116, 9.195, 18.084], [3.841, 2.674, 17.623], [7.934, 10.22, 19.61], [0.68, 3.355, 19.747], [7.339, 10.297, 16.292], [8.785, 5.271, 21.878], [7.517, 3.651, 16.768], [1.097, 6.572, 19.751], [7.051, 6.963, 18.528], [5.224, 7.29, 19.619], [3.089, 5.204, 21.938], [0.577, 3.416, 23.318], [4.425, 6.63, 17.931], [8.448, 8.571, 22.284], [9.961, 1.451, 23.606], [3.986, 1.519, 14.268], [10.174, 5.172, 20.039], [0.355, 3.45, 17.837], [7.445, 10.365, 22.282], [10.452, 7.628, 16.656], [9.982, 5.242, 23.659], [0.81, 0.427, 18.132], [5.462, 8.419, 21.5], [7.504, 6.995, 21.275], [6.902, 2.024, 21.249], [4.007, 6.795, 22.999], [4.373, 0.052, 22.186], [0.103, 6.792, 14.866], [5.843, 4.186, 18.63], [6.428, 9.273, 14.644], [7.935, 7.738, 14.501], [2.368, 5.077, 19.897], [0.753, 10.301, 23.212], [3.512, 7.588, 15.767], [5.465, 7.65, 13.664], [0.978, 1.995, 16.615], [4.721, 10.2, 14.46], [9.037, 3.682, 12.317], [1.406, 7.007, 17.828], [9.619, 7.799, 13.339], [5.04, 2.034, 12.679], [9.878, 4.816, 15.442], [9.776, 1.767, 15.262], [0.584, 0.729, 13.787], [2.743, 5.684, 13.693], [5.627, 5.668, 15.757], [0.145, 9.475, 12.903], [0.144, 2.418, 12.442], [7.788, 1.755, 15.722], [5.528, 6.128, 10.289], [0.927, 8.351, 10.751], [3.363, 7.588, 13.753]]}, "structure_after_r2SCAN": {"cell_angstrom": [10.5, 10.5, 29.0], "elements": "O O Si Si Si O O O Si O O Si O O Si O Si O Si Si O O O O O Si O Si O O O O Si O Si Si O O Si O O O O Si O O O O O O Si O O Si O O O O O O Si O Si O Si Si O O O Si Si O O O O O O O Hf O O Hf O Hf O Hf Hf O Hf O Hf Hf O O Hf O O O Hf O O O O O O Hf O O Hf O O Hf O O Hf O Hf O Hf O Hf Hf Hf O Hf O Hf O O O Hf O O O O O O O O O Hf O O Hf O O In O Mg O In O In O In O O O O In O Mg In", "tags": "1110001110011001101110100001111000000010001001111010111100111110101110002211112111212211122112112221222112211121111121111221221112121211221111121111111111111111111", "positions_angstrom": [[4.209, 9.885, 10.712], [10.406, 1.285, 9.36], [0.149, 5.625, 10.781], [5.177, 0.056, 6.976], [10.236, 8.836, 7.362], [8.065, 0.122, 8.676], [2.732, 0.647, 12.741], [8.933, 0.099, 11.122], [5.92, 3.103, 11.961], [1.141, 4.42, 7.756], [4.697, 5.555, 5.796], [1.552, 3.181, 11.884], [6.158, 8.135, 16.457], [2.021, 5.082, 5.391], [1.091, 3.98, 6.19], [5.848, 2.11, 15.425], [2.958, 10.02, 11.657], [6.965, 6.523, 6.939], [9.39, 0.048, 9.572], [4.909, 4.767, 9.63], [1.0, 6.242, 9.49], [5.476, 10.496, 8.539], [8.03, 6.799, 9.327], [4.266, 1.364, 6.577], [8.49, 2.088, 6.947], [3.159, 6.142, 5.922], [2.283, 10.496, 5.606], [5.642, 9.938, 10.021], [2.042, 2.406, 10.506], [1.721, 10.287, 10.515], [5.971, 4.476, 12.775], [9.384, 10.019, 6.566], [2.674, 8.983, 6.12], [4.204, 9.258, 6.697], [2.622, 1.268, 6.59], [8.585, 3.684, 6.603], [8.774, 4.814, 7.783], [2.877, 6.382, 7.509], [1.504, 1.177, 9.615], [6.706, 0.15, 6.37], [2.934, 7.616, 5.238], [1.292, 8.655, 6.951], [7.499, 0.078, 13.39], [8.154, 0.487, 7.097], [1.854, 2.555, 6.011], [7.453, 6.902, 11.94], [3.283, 4.828, 9.479], [1.252, 3.944, 15.186], [2.676, 3.281, 13.064], [9.471, 7.399, 7.17], [3.896, 1.362, 18.694], [7.084, 4.106, 6.012], [6.367, 8.53, 10.107], [5.033, 6.949, 16.51], [6.438, 0.505, 10.884], [1.274, 4.743, 11.587], [10.009, 3.853, 5.757], [5.543, 4.683, 8.159], [2.577, 8.548, 12.23], [10.368, 7.039, 11.527], [6.869, 7.032, 10.444], [5.101, 1.327, 19.844], [7.614, 0.724, 11.924], [2.164, 1.002, 8.149], [2.622, 4.329, 14.39], [2.068, 5.464, 8.572], [7.529, 2.409, 11.989], [5.402, 3.455, 10.455], [8.457, 4.814, 13.762], [8.352, 6.4, 7.802], [6.032, 5.204, 6.686], [10.206, 9.215, 8.943], [9.771, 3.167, 22.041], [2.265, 10.028, 21.422], [3.724, -0.074, 17.992], [3.834, 3.59, 15.208], [9.491, 5.691, 17.035], [3.648, 7.711, 19.937], [3.707, 8.428, 21.87], [9.391, 4.69, 10.66], [8.16, 4.233, 20.101], [6.699, 6.06, 13.708], [10.349, 8.512, 23.685], [6.268, 3.534, 20.651], [2.296, 1.433, 23.347], [3.476, 1.392, 21.684], [5.413, 3.67, 16.624], [5.375, 5.483, 20.852], [7.574, 8.896, 17.848], [4.525, 3.21, 21.836], [9.082, 1.249, 21.836], [10.384, 10.079, 19.322], [1.222, 8.604, 19.299], [7.206, 4.584, 22.581], [6.342, -0.183, 20.766], [1.323, 8.885, 15.875], [10.162, 6.862, 21.799], [7.608, 7.575, 23.612], [6.333, 6.448, 22.66], [6.001, 9.106, 19.106], [10.276, 10.003, 21.545], [1.9, 3.384, 21.547], [2.376, 8.48, 23.5], [10.244, 1.562, 20.07], [2.171, 1.159, 15.1], [1.022, 6.754, 23.26], [2.119, 6.644, 21.562], [9.55, 8.659, 17.672], [8.055, 4.918, 18.238], [2.659, 1.799, 19.701], [2.288, 4.859, 23.57], [2.359, 9.042, 17.562], [4.092, 2.512, 17.595], [8.304, 10.014, 19.516], [0.951, 3.227, 19.724], [7.461, 10.249, 16.277], [9.115, 5.072, 21.801], [7.702, 3.637, 16.578], [1.621, 6.44, 19.582], [7.365, 6.806, 18.433], [5.585, 7.099, 19.598], [3.419, 5.004, 21.861], [0.907, 3.216, 23.241], [4.751, 6.284, 17.937], [8.778, 8.371, 22.207], [10.291, 1.251, 23.528], [4.036, 1.543, 14.288], [10.598, 5.091, 19.989], [0.456, 3.338, 17.849], [7.775, 10.165, 22.204], [10.604, 7.394, 16.478], [10.312, 5.042, 23.582], [1.006, 0.238, 17.802], [5.792, 8.22, 21.423], [7.816, 6.8, 21.18], [7.221, 1.816, 21.144], [4.337, 6.595, 22.922], [4.703, -0.148, 22.108], [0.036, 6.585, 14.663], [6.174, 3.97, 18.586], [6.442, 9.25, 14.679], [7.856, 7.677, 14.502], [2.746, 4.853, 19.775], [1.083, 10.101, 23.134], [3.683, 7.798, 16.125], [5.374, 7.666, 13.754], [1.073, 1.986, 16.552], [4.696, 10.169, 14.513], [9.048, 3.671, 12.226], [1.63, 6.857, 17.59], [9.453, 7.644, 13.264], [5.066, 1.976, 12.656], [9.808, 4.605, 15.282], [9.838, 1.813, 15.178], [0.609, 0.698, 13.756], [2.875, 5.832, 13.995], [5.664, 5.661, 15.636], [0.003, 9.424, 12.976], [0.206, 2.444, 12.452], [7.857, 1.688, 15.63], [5.546, 6.097, 10.295], [0.784, 8.66, 11.301], [3.267, 7.833, 14.083]]}, "run_times": ["melt and quench of 2 cells with the learned potential PET-MAD, 64 runs (163 atoms): 2,043 to 5,865 s each on 4 vCPUs (AMD EPYC, Intel Xeon).", "r²SCAN relaxation, 128 runs (163 atoms): 87 to 713 s each on 16 vCPUs (AMD EPYC, Intel Xeon).", "HSE06 single point, 4 runs (163 atoms): 634 to 851 s each on 16 vCPUs (AMD EPYC, Intel Xeon)."]}